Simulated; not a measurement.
{"formula": "Ba3B6O11(OH)2", "space_group": "Pc", "property": "elastic stiffness", "method": {"name": "r²SCAN, from the stresses under strains of about 1% with the atoms relaxed, at 0 K", "program": "dft", "known_error": "In our tests of r²SCAN on semiconductors and insulators without moments, the bulk modulus was typically 6% from the measured one (167 crystals), and the shear modulus 4%, mostly too high (57)."}, "notes": ["The constants are the independent ones, in Voigt's notation, with x along a and y in the plane of a and b.", "The first three moduli are a polycrystal's, as Hill's means of Reuss's and Voigt's bounds, and they give the sound speeds and the Debye temperature. The hydrostatic bulk modulus is a single crystal's, in the limit of zero pressure. The minimum conductivity is Cahill's estimate of what vibrations alone would carry in the same solid fully disordered, at high temperature, and isn't the crystal's.", "An elastically stable crystal can still have unstable vibrations.", "The remaining notes are on the crystal's structure and ground state.", "The gap in r²SCAN is typically 20 to 30% too narrow, by our tests."], "structure": {"cell": {"a": 6.97, "b": 7.031, "c": 11.327, "beta": 90.2}, "sites": [["Ba", "2a", 0, 0.1451, 0], ["Ba", "2a", 0.2991, 0.2489, 0.673], ["Ba", "2a", 0.6217, 0.2318, 0.2899], ["H", "2a", 0.6217, 0.0653, 0.5855], ["H", "2a", 0.8641, 0.3762, 0.8223], ["B", "2a", 0.1699, 0.2573, 0.2894], ["B", "2a", 0.3118, 0.4958, 0.9304], ["B", "2a", 0.4893, 0.185, 0.9715], ["B", "2a", 0.6519, 0.4942, 0.0293], ["B", "2a", 0.8049, 0.2598, 0.6633], ["B", "2a", 0.9773, 0.3542, 0.4713], ["O", "2a", 0.0181, 0.2283, 0.3667], ["O", "2a", 0.1398, 0.4782, 0.5], ["O", "2a", 0.2106, 0.1375, 0.2011], ["O", "2a", 0.2852, 0.4189, 0.3098], ["O", "2a", 0.346, 0.2884, 0.9129], ["O", "2a", 0.4758, 0.4167, 0.4868], ["O", "2a", 0.494, 0.0041, 0.4645], ["O", "2a", 0.6261, 0.2838, 0.0374], ["O", "2a", 0.6713, 0.0932, 0.6664], ["O", "2a", 0.702, 0.4391, 0.6474], ["O", "2a", 0.8082, 0.4692, 0.4442], ["O", "2a", 0.9079, 0.2651, 0.7778], ["O", "2a", 0.9426, 0.2223, 0.5685]], "relaxed_in": "r²SCAN", "starting_structure": "a measured one from the Crystallography Open Database"}, "values": {"bulk_modulus_GPa": 80.4, "shear_modulus_GPa": 36.9, "young_modulus_GPa": 96.0, "poisson_ratio": 0.3, "elastically_stable": true, "elastic_constants_GPa": {"C11": 196, "C12": 52.6, "C13": 52.8, "C22": 135, "C23": 49.4, "C33": 108, "C44": 33.4, "C55": 38.2, "C66": 33.1, "C15": 0.3, "C25": 10.2, "C35": 5.1, "C46": 14.5}, "density_g_per_cm3": 4.11, "hydrostatic_bulk_modulus_GPa": 77.6, "bulk_modulus_bounds_GPa": [77.6, 83.2], "shear_modulus_bounds_GPa": [33.9, 39.9], "universal_anisotropy_index": 0.96, "bulk_over_shear_modulus": 2.18, "young_moduli_along_x_y_z_GPa": [162, 106, 83.4], "linear_compressibilities_along_x_y_z_per_TPa": [2.25, 4.38, 6.25], "longitudinal_sound_speed_km_per_s": 5.62, "transverse_sound_speed_km_per_s": 3.0, "mean_sound_speed_km_per_s": 3.35, "debye_temperature_K": 441, "minimum_lattice_thermal_conductivity_W_per_m_K": 1.3}, "ground_state": {"method": "r²SCAN", "program": "dft", "energy_above_hull_meV_per_atom": 0, "magnetic_order": "none"}, "run_times": {"this_property": ["r²SCAN relaxation in a fixed cell for the elastic constants, 9 runs (48 atoms, 36 k-points): from 39 s (4 steps) to 94 s (7 steps) on 16 vCPUs (AMD EPYC), summing to 10 min."]}}